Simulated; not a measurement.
{"formula": "K2LiScF6", "space_group": "Fm-3m", "property": "Bader charges", "method": {"name": "r²SCAN, with Bader's analysis of the density", "program": "our DFT code", "known_error": "In our tests on over 100 crystals, our DFT code's and VASP's mean charges of an element differed by 0.01 e in the median, and by about 0.3 e at most, in perchlorates, where our DFT code's match a calculation with all the electrons."}, "notes": ["A Bader charge is not an oxidation state: in a salt it's usually smaller, and in an alloy it also counts how the atoms share the space.", "Our own script averages the atoms' charges, and gives any maximum of the density on a bond between two like atoms of a non-metal or metalloid to those atoms.", "The remaining notes are on the crystal's structure and ground state.", "The gap of a halide in r²SCAN is typically 25 to 35% too narrow, by our tests."], "values": {"mean_charges_e": {"K": 0.89, "Li": 0.92, "Sc": 2.21, "F": -0.82}, "mean_basin_volumes_Å3": {"K": 17.8, "Li": 3.0, "Sc": 7.9, "F": 14.5}}, "structure": {"cell": {"a": 8.115}, "sites": [["K", "8c", 0.25, 0.25, 0.25], ["Li", "4a", 0, 0, 0], ["Sc", "4b", 0.5, 0.5, 0.5], ["F", "24e", 0.2523, 0, 0]], "relaxed_in": "r²SCAN", "starting_structure": "a calculated one from the Materials Project"}, "ground_state": {"method": "r²SCAN", "program": "our DFT code", "energy_above_hull_meV_per_atom": 0, "magnetic_order": "none"}, "run_times": {"this_property": ["Our DFT code, r²SCAN single point with Bader charges (10 atoms, 7×7×7 k-mesh): 6 s on 4 vCPUs (AMD EPYC)."]}}